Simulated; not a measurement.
{"formula": "Sr2Ir4SbAs3", "space_group": "P-4m2", "property": "Mössbauer parameters", "of": {"nucleus": "193Ir"}, "method": {"name": "r²SCAN", "program": "dft", "known_error": "These runs use's own PAW data, which differ from the ground state's."}, "notes": ["Spin–orbit coupling is left out, which can move the gradients at and beside Ir and Sb. In our tests it moved some heavy elements' by next to nothing, and Bi's in Bi₂Se₃ by over half."], "values": {"sites": {"Ir1": {"isomer_shift_mm_per_s": -1.18, "quadrupole_splitting_mm_per_s": -1.11, "Vzz_1e21_V_per_m2": -7.23, "asymmetry": 0, "Vzz_axis": "along c"}, "Ir2": {"isomer_shift_mm_per_s": -1.2, "quadrupole_splitting_mm_per_s": -1.11, "Vzz_1e21_V_per_m2": -7.2, "asymmetry": 0, "Vzz_axis": "along c"}, "Ir3": {"isomer_shift_mm_per_s": 0.04, "quadrupole_splitting_mm_per_s": -1.37, "Vzz_1e21_V_per_m2": -8.24, "asymmetry": 0.69, "Vzz_axis": "along c (towards a neighbouring As)"}}, "mean_isomer_shift_mm_per_s": -0.57}, "structure": {"cell": {"a": 4.341, "c": 10.362}, "sites": [["Sr", "2g", 0, 0.5, 0.2471], ["Ir", "1a", 0, 0, 0], ["Ir", "1b", 0.5, 0.5, 0], ["Ir", "2g", 0, 0.5, 0.6314], ["Sb", "1c", 0.5, 0.5, 0.5], ["As", "1d", 0, 0, 0.5], ["As", "2g", 0, 0.5, 0.8683]], "relaxed_in": "r²SCAN", "starting_structure": "a calculated one from the Alexandria database"}, "ground_state": {"method": "r²SCAN", "program": "dft", "energy_above_hull_meV_per_atom": 108, "magnetic_order": "none"}, "notes_on_the_results": {"notes": ["The parameters are for atoms at rest. Velocities are for the γ ray of 73 keV. The splitting has the sign of eQVzz, for the ground level's tabulated quadrupole moment Q of +751 mb (Stone, IAEA, INDC(NDS)-0833, 2021). A site's number counts its element's sites in the structure's order.", "By Löwdin's projections in the DFT code, Ir1's d orbitals hold 8.10 electrons, and dxy + dx²−y² − (dxz + dyz)/2 − dz² is −0.25, with z along the axis of Vzz; Ir2's d orbitals hold 8.10 electrons, and dxy + dx²−y² − (dxz + dyz)/2 − dz² is −0.24, with z along the axis of Vzz; Ir3's d orbitals hold 8.20 electrons, and dxy + dx²−y² − (dxz + dyz)/2 − dz² is −0.07, with z along the axis of Vzz. These counts move charge from anions to cations, so they compare only between sites with like neighbours, and to about 0.03 electron. A positive imbalance makes Vzz more positive, but uneven p orbitals, which aren't counted, often outweigh it.", "The isomer shift is against Ir metal, from the density at the nucleus by a straight line that is fitted to the measured shifts of 7 sites. So few sites make the known error itself unsure, and five of them are complex ions, which we calculated in salts of our own choice."]}, "run_times": {"this_property": ["r²SCAN single point with electric field gradients (10 atoms, 2,000 k-points): 4.0 min on 4 vCPUs (Intel Xeon).", "r²SCAN single point with electric field gradients on a coarser k-mesh as a check (10 atoms, 968 k-points): 42 s on 4 vCPUs (Intel Xeon).", "r²SCAN single point (10 atoms, 432 k-points): 39 s on 4 vCPUs (AMD EPYC).", "Together these used 21 vCPU-minutes."]}}